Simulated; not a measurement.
{"material": "amorphous SiO₂/largely crystalline HfO₂ with an oxide layer of 75% Ac and 25% Pm", "family": "dipole layers between amorphous silica and largely crystalline hafnia", "design": {"dopant": "Ac", "codopant": "Pm", "share": 25}, "added_cations_1e14_per_cm2": {"Ac": 5.44, "Pm": 1.81}, "method": "Learned potentials made this structure. NEP89 quenched the two films, and PET-MAD relaxed them, and then, with every mass set to 25 u, melted the middle of the stack at 5000 K, held it at 3200 K for 4.5 ps, cooled it to 1400 K in 9 ps and then to 100 K, and relaxed it. r²SCAN in our DFT code at 500 eV (PAW, Γ point, dipole correction) then relaxed it for up to 12 steps, towards 0.12 eV/Å. Atoms tagged 0 stayed where the potentials put them, and those tagged 2 moved as one body. The undoped stacks' and crystalline oxides' values were calculated beforehand in our DFT code, with the same PAW files. A threshold shift is the vacuum step of a blank, which is the same stack with a layer of HfO₂, less this stack's. The learned potential is poor for open 4f shells, so it melted La in place of Pm, and only the DFT relaxation tells the two apart. There Pm is trivalent, with its 4f electrons held in the core, so their levels are left out of the gap.", "check_against_measurements": "This method missed its check: for six elements, differences between mean shifts were 0.32 V off, where 0.25 was allowed and predicting no change gives 0.44. That supports a large change's direction, and not its size. The other quantities are unchecked. No measured shift was compared for Ac. No measured shift was compared for Pm.", "limits": "There is no silicon channel, gate metal or fixed charge, and the layer was put at the interface by hand. The potentials have no explicit long-range electrostatics. PET-MAD's energies favour large dipoles more than r²SCAN's do, so it probably exaggerates differences between layers. The slab's free faces can set its gap. The melt's height is fixed by an assumed volume for each oxide, which the added thickness mostly repeats.", "note": "This is one small glass. Its step scatters from glass to glass by 0.6 to 1.2 V, depending on the layer, so only the mean of many is a prediction. A state's shares are as our DFT code divides it among the atoms, and another division would give other shares.", "caution": "Some of these results are doubtful; see the notes after them.", "zero_of_the_shifts": "The blank only adds HfO₂ to HfO₂, which should shift nothing, yet its vacuum step lies 0.26 ± 0.05 V from that of the stack with no layer, for an unknown cause. So the zero of these shifts is unsure by about that much, and those from the blank were mostly more negative than the measured ones.", "threshold_shift_of_all_cells_V": {"mean": -0.536, "standard_error": 0.059, "cells": 127, "mean_from_the_stack_with_no_layer": -0.267}, "r2SCAN": {"vacuum_step_hafnia_less_silica_eV": -0.284, "slab_gap_eV": 4.003, "highest_filled_state_shares": {"O": 0.95, "Si": 0.0, "Hf": 0.04, "Ac": 0.0, "Pm": 0.0}, "lowest_empty_state_shares": {"O": 0.68, "Si": 0.27, "Hf": 0.01, "Ac": 0.05, "Pm": 0.0}, "threshold_shift_V": -0.692, "largest_force_left_eV_per_angstrom": 0.56, "dopants": {"Ac": {"effective_coordination_number": 5.35, "oxygen_bond_angstrom": 2.491, "share_of_its_oxygens_on_Si": 0.23, "share_of_its_oxygens_on_Hf": 0.8}, "Pm": {"effective_coordination_number": 5.57, "oxygen_bond_angstrom": 2.373, "share_of_its_oxygens_on_Si": 0.3, "share_of_its_oxygens_on_Hf": 0.8}}, "Si_O_Si_bridges": 46, "oxygens_on_one_Si": 6, "O_O_bonds": 0}, "structure_from_the_learned_potentials": {"cell_angstrom": [10.5, 10.5, 30.0], "elements": "O O O O O O Si O Si Si Si O O O O O Si Si Si O O O O O O Si Si Si O O O Si O O O O Si O O O O Si O O O O Si Si O O Si Si O O Si O O O O O Si Si Si Si O O O Si O O O Si O O Hf O O Hf O Hf O O O Hf O Hf O O O O Hf O Hf Hf Hf Hf O O O O O O Hf O O O Hf O Hf O O O O Hf O O Hf Hf O O O Hf O O Hf O Hf O O O Hf Hf O O O Hf Hf O O O O Hf O O Ac O Pm Ac Ac Ac Pm O O O Ac O O O O O O Ac O O", "tags": "10111001101101000101001001100010000101111001000010001111001111100101010121112212222122111221211121121122211112112222121221122112211122122111222111111111111111111111", "positions_angstrom": [[7.916, 2.13, 10.377], [5.072, 6.774, 6.55], [6.374, 5.488, 9.705], [8.057, 5.259, 11.841], [0.69, 9.94, 10.048], [7.881, 7.636, 6.212], [1.552, 8.604, 6.555], [5.859, 9.42, 10.47], [4.702, 5.624, 9.719], [4.148, 9.952, 6.387], [8.688, 1.868, 11.817], [4.971, 1.334, 12.231], [2.979, 3.093, 6.457], [1.834, 1.906, 20.064], [3.766, 5.393, 8.279], [9.77, 1.144, 8.644], [4.413, 2.364, 6.688], [6.173, 1.124, 13.402], [8.202, 1.289, 9.048], [4.262, 4.64, 10.99], [1.189, 4.68, 8.039], [5.832, 3.13, 6.38], [3.948, 9.106, 12.17], [2.469, 7.542, 7.419], [9.342, 5.638, 5.491], [0.757, 6.933, 11.606], [4.929, 10.263, 11.496], [9.357, 4.074, 5.938], [6.7, 7.83, 8.404], [0.802, 9.751, 7.418], [1.038, 6.517, 10.051], [0.252, 5.694, 8.9], [4.373, 0.968, 5.84], [9.897, 6.681, 7.899], [2.63, 5.498, 5.956], [7.903, 7.545, 10.481], [3.447, 0.871, 8.841], [7.578, 1.869, 13.002], [1.292, 0.068, 12.591], [5.863, 4.366, 13.273], [0.108, 5.669, 12.377], [7.42, 2.819, 6.66], [1.883, 1.278, 8.658], [4.218, 7.102, 10.301], [0.444, 3.66, 5.85], [4.423, 2.023, 8.277], [1.805, 4.212, 6.582], [0.62, 0.262, 8.658], [9.401, 0.416, 11.755], [3.784, 10.035, 7.98], [9.432, 7.019, 6.359], [6.34, 7.835, 6.826], [6.19, 10.039, 12.977], [9.319, 5.232, 9.708], [7.126, 8.774, 9.673], [2.229, 7.202, 12.215], [8.34, 2.939, 5.252], [7.462, 1.465, 7.593], [3.203, 4.318, 13.372], [3.748, 0.518, 10.412], [4.533, 4.915, 12.648], [9.357, 4.637, 12.629], [3.753, 7.538, 11.802], [3.541, 6.37, 7.005], [8.438, 3.956, 7.336], [7.93, 10.14, 9.334], [2.795, 9.296, 5.682], [7.902, 5.881, 10.329], [5.598, 9.187, 6.262], [9.125, 4.369, 14.177], [0.24, 7.899, 5.816], [0.209, 9.934, 11.59], [7.858, 3.104, 22.73], [1.898, 4.708, 20.186], [6.12, 6.741, 21.104], [9.557, 4.729, 21.016], [7.857, 10.105, 22.73], [4.019, 1.351, 23.227], [7.304, 6.271, 19.629], [1.354, 6.6, 24.322], [7.902, 1.353, 24.687], [10.386, 6.602, 22.928], [10.385, 3.101, 22.93], [8.326, 1.697, 19.472], [2.649, 4.85, 24.698], [1.354, 3.1, 24.323], [4.41, 8.066, 21.104], [4.565, 5.306, 20.876], [7.308, 3.372, 19.524], [7.901, 4.852, 24.685], [6.609, 3.099, 24.317], [6.888, 8.537, 20.744], [9.271, 4.851, 23.214], [0.54, 3.248, 20.768], [6.163, 10.482, 17.533], [9.064, 10.083, 16.783], [0.208, 1.35, 24.743], [2.143, 8.19, 19.572], [10.343, 0.816, 15.856], [5.462, 1.349, 24.748], [9.999, 3.106, 18.972], [4.682, 9.654, 18.908], [1.355, 10.099, 24.323], [0.207, 4.851, 24.744], [2.608, 6.604, 22.741], [7.374, 10.089, 15.662], [2.91, 6.444, 20.194], [9.667, 1.514, 21.046], [5.402, 9.999, 20.708], [10.384, 10.1, 22.931], [5.702, 1.724, 14.804], [4.88, 1.628, 17.642], [5.132, 10.1, 22.935], [6.608, 6.599, 24.316], [2.649, 1.353, 24.699], [5.461, 8.349, 24.748], [8.638, 4.823, 19.19], [9.272, 1.35, 23.215], [4.348, 1.178, 21.113], [2.606, 3.105, 22.74], [7.859, 6.604, 22.73], [8.539, 8.223, 19.486], [0.549, 5.36, 16.049], [2.649, 8.352, 24.696], [4.021, 8.35, 23.225], [9.654, 8.434, 21.091], [9.423, 6.45, 16.41], [5.461, 4.85, 24.748], [7.901, 8.352, 24.684], [9.957, 8.407, 15.99], [3.306, 8.62, 17.77], [4.008, 2.317, 16.018], [0.207, 8.349, 24.745], [5.132, 3.1, 22.935], [7.453, 8.927, 17.9], [6.608, 10.099, 24.317], [9.272, 8.35, 23.214], [2.445, 3.2, 16.966], [6.74, 0.515, 19.644], [8.034, 1.315, 17.5], [5.133, 6.599, 22.933], [4.019, 4.85, 23.226], [2.606, 10.106, 22.74], [3.549, 6.452, 18.308], [0.98, 10.084, 20.414], [2.072, 10.059, 17.397], [0.077, 3.026, 16.646], [2.873, 5.538, 15.929], [1.561, 9.772, 15.086], [6.219, 8.281, 14.783], [7.039, 4.064, 15.216], [4.837, 4.113, 16.016], [4.616, 6.603, 12.848], [8.68, 4.551, 17.12], [2.567, 2.156, 12.406], [2.81, 7.848, 15.906], [4.9, 9.311, 16.44], [9.743, 3.103, 12.019], [2.808, 1.456, 14.573], [10.447, 8.333, 11.895], [9.594, 9.984, 18.817], [3.904, 2.94, 19.591], [9.5, 6.739, 18.412], [7.616, 6.504, 15.486]]}, "structure_after_r2SCAN": {"cell_angstrom": [10.5, 10.5, 30.0], "elements": "O O O O O O Si O Si Si Si O O O O O Si Si Si O O O O O O Si Si Si O O O Si O O O O Si O O O O Si O O O O Si Si O O Si Si O O Si O O O O O Si Si Si Si O O O Si O O O Si O O Hf O O Hf O Hf O O O Hf O Hf O O O O Hf O Hf Hf Hf Hf O O O O O O Hf O O O Hf O Hf O O O O Hf O O Hf Hf O O O Hf O O Hf O Hf O O O Hf Hf O O O Hf Hf O O O O Hf O O Ac O Pm Ac Ac Ac Pm O O O Ac O O O O O O Ac O O", "tags": "10111001101101000101001001100010000101111001000010001111001111100101010121112212222122111221211121121122211112112222121221122112211122122111222111111111111111111111", "positions_angstrom": [[7.87, 2.113, 10.363], [5.072, 6.774, 6.55], [6.383, 5.489, 9.647], [8.05, 5.248, 11.776], [0.632, 9.836, 9.961], [7.881, 7.636, 6.212], [1.552, 8.604, 6.555], [5.814, 9.42, 10.369], [4.716, 5.609, 9.695], [4.148, 9.952, 6.387], [8.641, 1.808, 11.807], [5.016, 1.189, 12.388], [2.979, 3.093, 6.457], [1.666, 2.158, 19.591], [3.766, 5.393, 8.279], [9.77, 1.144, 8.644], [4.413, 2.364, 6.688], [6.328, 0.868, 13.624], [8.202, 1.289, 9.048], [4.269, 4.587, 10.911], [1.189, 4.68, 8.039], [5.832, 3.13, 6.38], [3.933, 9.054, 12.115], [2.469, 7.542, 7.419], [9.342, 5.638, 5.491], [0.748, 6.903, 11.589], [5.015, 10.213, 11.558], [9.357, 4.074, 5.938], [6.7, 7.83, 8.404], [0.802, 9.751, 7.418], [1.051, 6.513, 10.026], [0.252, 5.694, 8.9], [4.373, 0.968, 5.84], [9.897, 6.681, 7.899], [2.63, 5.498, 5.956], [7.906, 7.545, 10.456], [3.447, 0.871, 8.841], [7.583, 1.79, 13.009], [1.288, 0.102, 12.381], [5.941, 4.292, 13.097], [0.094, 5.609, 12.306], [7.42, 2.819, 6.66], [1.883, 1.278, 8.658], [4.209, 7.072, 10.258], [0.444, 3.66, 5.85], [4.423, 2.023, 8.277], [1.805, 4.212, 6.582], [0.62, 0.262, 8.658], [9.338, 0.344, 11.666], [3.784, 10.035, 7.98], [9.432, 7.019, 6.359], [6.34, 7.835, 6.826], [6.232, 9.863, 12.803], [9.32, 5.223, 9.67], [7.117, 8.784, 9.669], [2.227, 7.13, 12.191], [8.34, 2.939, 5.252], [7.462, 1.465, 7.593], [3.276, 4.256, 13.303], [3.802, 0.556, 10.395], [4.594, 4.848, 12.564], [9.332, 4.574, 12.525], [3.741, 7.498, 11.759], [3.541, 6.37, 7.005], [8.438, 3.956, 7.336], [7.941, 10.128, 9.291], [2.795, 9.296, 5.682], [7.9, 5.886, 10.288], [5.598, 9.187, 6.262], [9.051, 4.308, 14.063], [0.24, 7.899, 5.816], [0.165, 9.894, 11.506], [7.729, 3.325, 22.173], [1.687, 4.958, 19.723], [5.958, 6.971, 20.542], [9.376, 4.975, 20.496], [7.729, 10.326, 22.174], [3.891, 1.571, 22.67], [7.032, 6.46, 19.023], [1.225, 6.82, 23.765], [7.773, 1.573, 24.13], [10.257, 6.822, 22.371], [10.256, 3.322, 22.373], [8.2, 1.899, 18.852], [2.52, 5.071, 24.141], [1.226, 3.32, 23.766], [4.285, 8.297, 20.583], [4.385, 5.498, 20.44], [7.16, 3.57, 18.99], [7.772, 5.072, 24.128], [6.48, 3.319, 23.76], [6.74, 8.75, 20.176], [9.143, 5.071, 22.658], [0.356, 3.463, 20.21], [5.863, 10.877, 16.983], [8.776, 10.379, 16.132], [0.079, 1.57, 24.186], [1.955, 8.36, 19.224], [10.166, 1.104, 15.444], [5.333, 1.57, 24.191], [9.843, 3.32, 18.422], [4.584, 9.864, 18.422], [1.226, 10.319, 23.766], [0.079, 5.072, 24.187], [2.479, 6.824, 22.184], [7.118, 10.407, 14.892], [2.705, 6.658, 19.835], [9.471, 1.733, 20.488], [5.294, 10.249, 20.192], [10.255, 10.32, 22.375], [5.643, 1.826, 14.82], [4.523, 1.874, 17.348], [5.004, 10.32, 22.378], [6.48, 6.819, 23.759], [2.52, 1.574, 24.142], [5.332, 8.569, 24.191], [8.443, 5.058, 18.704], [9.143, 1.571, 22.658], [4.217, 1.387, 20.593], [2.478, 3.325, 22.183], [7.73, 6.824, 22.173], [8.306, 8.544, 18.864], [0.395, 5.619, 15.588], [2.52, 8.573, 24.14], [3.892, 8.57, 22.668], [9.43, 8.67, 20.459], [9.251, 6.653, 15.913], [5.333, 5.07, 24.191], [7.772, 8.572, 24.128], [9.675, 8.65, 15.49], [3.16, 8.799, 17.465], [3.828, 2.584, 15.649], [0.078, 8.569, 24.188], [5.004, 3.32, 22.378], [7.16, 9.189, 17.143], [6.48, 10.319, 23.76], [9.143, 8.57, 22.658], [2.21, 3.465, 16.508], [6.612, 0.75, 19.104], [7.708, 1.627, 16.848], [5.004, 6.819, 22.376], [3.891, 5.07, 22.67], [2.478, 10.326, 22.184], [3.464, 6.704, 17.966], [0.787, 10.363, 19.76], [1.788, 10.142, 17.237], [-0.061, 3.32, 16.158], [2.756, 5.747, 15.641], [1.484, 9.982, 14.84], [5.869, 8.215, 14.684], [6.921, 4.053, 15.107], [4.772, 4.339, 15.816], [4.619, 6.539, 12.777], [8.562, 4.746, 16.687], [2.662, 2.148, 12.12], [2.821, 8.065, 15.577], [4.574, 9.776, 15.959], [9.71, 3.051, 11.923], [2.694, 1.57, 14.32], [10.441, 8.298, 11.876], [9.252, 10.332, 18.199], [3.784, 3.265, 19.216], [9.264, 7.007, 17.9], [7.452, 6.513, 15.065]]}, "notes_on_the_results": {"known_limit": "Where our DFT code holds a lanthanide's 4f shell in the core, it uses pslibrary's PAW files with an added f projector. That projector was set by agreement with VASP, so a repeat in VASP isn't wholly independent. "}, "run_times": ["melt and quench of 2 cells with the learned potential PET-MAD, 64 runs (164 atoms): 2,032 to 6,404 s each on 4 vCPUs (AMD EPYC, Intel Xeon).", "r²SCAN relaxation in our DFT code, 127 runs (164 atoms): 385 to 2,608 s each on 16 vCPUs (AMD EPYC, Intel Xeon).", "HSE06 single point in our DFT code, 4 runs (164 atoms): 927 to 1,540 s each on 16 vCPUs (AMD EPYC)."]}